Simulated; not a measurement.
{"formula": "C6H4N3Cl", "space_group": "P-1", "property": "orbital make-up of the electronic states", "method": {"name": "r²SCAN+rVV10, with Löwdin's projections of the states", "program": "our DFT code", "known_error": "In our tests on 61 crystals, our DFT code and VASP agreed within 0.05 eV on a centre and 1 point on a share nine times in ten, but another choice of orbitals often changes a share by 10 to 60% of itself, and typically moves a centre by 0.1 eV, or by 0.3 for an early metal's d and 0.7 for a metal's p."}, "notes": ["Our DFT code projects the states on free atoms' orbitals, made orthogonal by Löwdin's method, and our own script averages over energy, so counts and shares are approximate.", "A shell's centre is the mean energy of the middle 80% of its filled states, over all its element's atoms, and its marks are the means around their 10% and 90% points. Its count includes its share of the bonds, so a formally empty shell has one too.", "Energies are from the valence-band top, and states are counted down to −12 eV. A shell may have gaps between its marks, so its centre is a mean and needn't be a level. Weight in a distant band can pull a mark far out, and the centre too.", "The shares of the highest filled and the lowest empty state are means over any states that are degenerate with them. Those within 0.3 eV can differ, since a flatter band nearby can outweigh that state.", "The rest of the states lies in shells that aren't named, such as most elements' outer s, or in no orbital, as between the atoms.", "The remaining notes are on the crystal's structure and ground state.", "In a crystal of molecules, the gap in r²SCAN+rVV10 was typically 35 to 45% narrower than by G₀W₀ in our tests."], "caution": "Some of these results are doubtful; see the notes after them.", "structure": {"cell": {"a": 6.315, "b": 6.939, "c": 7.907, "alpha": 63.94, "beta": 71.03, "gamma": 70.49}, "sites": [["C", "2i", 0.0924, 0.2063, 0.2582], ["C", "2i", 0.0934, 0.7073, 0.2718], ["C", "2i", 0.1149, 0.2597, 0.7712], ["C", "2i", 0.1718, 0.7249, 0.9813], ["C", "2i", 0.2012, 0.2138, 0.0763], ["C", "2i", 0.2666, 0.7285, 0.7934], ["H", "2i", 0.1218, 0.6943, 0.4046], ["H", "2i", 0.1933, 0.1754, 0.3589], ["H", "2i", 0.3842, 0.2001, 0.0176], ["H", "2i", 0.452, 0.6976, 0.745], ["N", "2i", 0.0663, 0.2471, 0.9569], ["N", "2i", 0.1396, 0.7638, 0.6754], ["N", "2i", 0.2686, 0.6981, 0.119], ["Cl", "2i", 0.3881, 0.2349, 0.6408]], "relaxed_in": "r²SCAN+rVV10", "starting_structure": "a measured one from the Crystallography Open Database"}, "values": {"filled_shells": {"C 2p": {"electrons_per_atom": 2.6, "centre_eV": -5.6, "lower_mark_eV": -10.3, "upper_mark_eV": -0.9}, "H 1s": {"electrons_per_atom": 0.7, "centre_eV": -6.57, "lower_mark_eV": -10.9, "upper_mark_eV": -3.9}, "N 2p": {"electrons_per_atom": 3.4, "centre_eV": -4.72, "lower_mark_eV": -10.5, "upper_mark_eV": -1.0}, "Cl 3p": {"electrons_per_atom": 5.0, "centre_eV": -3.93, "lower_mark_eV": -7.3, "upper_mark_eV": -1.9}}, "shares_within_0.3_eV_of_the_valence_band_top_percent": {"C 2p": 60, "N 2p": 25, "Cl 3p": 13, "the rest": 1}, "shares_within_0.3_eV_of_the_conduction_band_bottom_percent": {"C 2p": 58, "N 2p": 37, "Cl 3p": 1, "the rest": 4}, "shares_of_the_highest_filled_state_percent": {"C 2p": 59, "N 2p": 24, "Cl 3p": 16, "the rest": 1}, "shares_of_the_lowest_empty_state_percent": {"C 2p": 62, "N 2p": 33, "the rest": 4}}, "ground_state": {"method": "r²SCAN+rVV10", "program": "our DFT code", "energy_above_hull_meV_per_atom": 349, "magnetic_order": "none"}, "notes_on_the_results": {"notes": ["What a shell has below the lowest energy that is counted, as in the 2s bands of N, O and F, is left out, so its count can be short. That limit may run through a band here, so the marks and centres of C 2p, H 1s and N 2p may depend on it.", "The remaining notes are on the crystal's structure and ground state.", "Another structure of this formula, in space group P2_1/c, made of separate C₆H₄N₃Cl molecules whose atoms are bonded differently, lies 42 meV per atom below the crystal."]}, "run_times": {"this_property": ["Our DFT code, r²SCAN+rVV10 single point with density of states (28 atoms, 100 k-points, 800-point k-mesh for the density of states): 61 s on 16 vCPUs (AMD EPYC)."]}}